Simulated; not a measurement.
{"formula": "LaScIr", "space_group": "Pnma", "property": "optical response and colour of a metal", "method": {"name": "r²SCAN", "program": "dft", "known_error": "In our tests on 21 metals, its reflectance near 633 nm missed the measured one by 4 percentage points in the median, but by 19 to 28 in copper, TiN and AuAl₂, and in an earlier test by 38 in VN."}, "notes": ["The spectrum is that of independent particles, without local fields or spin–orbit coupling. The free electrons' damping isn't calculated, but taken as 0.1 eV. The transitions between bands are smeared by 0.1 eV, and their lifetimes, which would smooth peaks and dips, are left out.", "A reflectance is a flat surface's at normal incidence, and the colour is that of its mirror reflection in daylight. They and ε are means over polarisations. The film is free-standing and has that mean ε, and the sunlight is AM1.5G. The sphere is far smaller than the wavelength, and a value for a range is a mean over photon energy. The dip is the lowest clear local minimum from 390 to 750 nm, and its place is only rough.", "r²SCAN misplaces the f levels of La, so the transitions from or to them are unreliable.", "The lowest plasmon is taken as the first energy at which ε₁ rises through zero with an ε₂ under 2, or under 5 if that zero is sharp. The strongest peak of energy loss can lie far higher. Over 8 eV ε₁ often grazes zero, so the plasmon can be many eV wide, and another zero could have counted. Its energy hasn't been tested against measurement."], "structure": {"cell": {"a": 7.237, "b": 4.772, "c": 8.206}, "sites": [["La", "4c", 0.0325, 0.25, 0.1762], ["Sc", "4c", 0.1295, 0.25, 0.581], ["Ir", "4c", 0.266, 0.25, 0.9196]], "relaxed_in": "r²SCAN", "starting_structure": "a guess, made by putting other elements into another crystal's structure, and relaxing or resizing it with learned potentials"}, "values": {"unscreened_plasma_energy_of_free_electrons_eV": 2.82, "least_unscreened_plasma_energy_over_polarisations_eV": 2.56, "polarisation_of_plasmon_and_onset": "along b", "lowest_plasmon_eV": 11.49, "interband_onset_eV": null, "reflectance_percent": {"450 nm": 42, "550 nm": 45, "633 nm": 47, "650 nm": 48}, "permittivity_at_633_nm": {"ε1": 1.5, "ε2": 15}, "dip_in_reflectance": {"wavelength_nm": 420, "reflectance_percent": 41}, "interband_ε2": {"0.5 eV": 60, "0.75 eV": 43, "1 eV": 36, "1.25 eV": 27, "1.5 eV": 19, "2 eV": 15, "3 eV": 13, "5 eV": 10}, "colour_CIELAB": {"L*": 73, "a*": 0, "b*": 3, "C*": 3}, "sunlight_absorbed_by_an_opaque_piece_percent": 46, "daylight_through_a_10_nm_film_percent": 31, "width_of_hyperbolic_range_eV": 0.0, "absorption_of_a_small_sphere_in_water_um2_per_um3": {"400 to 700 nm": 15, "700 to 1350 nm": 6.8}, "mean_interband_ε2_from_800_to_2500_nm": 35}, "ground_state": {"method": "r²SCAN", "program": "dft", "energy_above_hull_meV_per_atom": 1, "magnetic_order": "none"}, "notes_on_the_results": {"notes": ["The free electrons' plasma energy is 2.82 eV (2.6 along a, 3.2 along b and 2.7 along c). The plasmon is given for light polarised along b, where the crystal conducts best. That polarisation's ε₁ first rises through zero at 1.69 eV, but with an ε₂ of 11 that is too damped to count as a plasmon. The lowest zero that is sharp, or has little loss, is the plasmon at 11.49 eV.", "For light polarised along b, the ε₂ of the transitions between bands is already over 1 at 0.3 eV, the lowest energy that is looked at, so no onset is given. A clear window, in which it stays under 1 just above the plasmon, is looked for only where the plasmon lies under 5 eV.", "At 633 nm, by axis, ε is −0.79 + 19i along a, 2.7 + 11i along b and 2.5 + 15i along c. Depending on the polarisation, it reflects 53% along a, 41% along b and 47% along c, a contrast of 13 points by the unrounded values.", "The absorption of a small sphere of it in water has no strong, clear peak between 0.5 and 5 eV, but rises to 52 μm² per μm³ by 5 eV. The sphere's plasmon needs ε₁ near −3.5 and a small ε₂.", "From 0.78 eV to 1.08 eV, ε₁ is negative for one polarisation and positive for another, and that is the widest of several such stretches. But to count as hyperbolic it has to be larger in size than ε₂ in both, and no such range is 0.05 eV wide. Within that stretch it comes nearest at 0.88 eV, where ε is −5.6 + 49i along a, −12 + 35i along b and 5.2 + 37i along c."]}, "run_times": {"this_property": ["r²SCAN single point with independent-particle optics (12 atoms, 224 k-points, 112-point k-mesh for the optics, 248 bands, k·p interpolation between the k-points): 6.3 min on 4 vCPUs (Intel Xeon)."]}}